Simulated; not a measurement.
{"formula": "Cu3VS4", "space_group": "P-43m", "property": "point defect", "of": {"defect": "F on S's site"}, "method": {"name": "HSE06 supercell at one k-point, with the atoms held where r²SCAN left them after a search in PBEsol, and corrected for its size", "program": "VASP 6.6.1, with our DFT code for the band gap and the permittivities, and pydefect 0.10.1 for the correction", "known_error": "Twenty donors' levels were 0.13 eV from measured ones on average, but the eight deeper than 0.1 eV were 0.3 off and the worst 1.2."}, "notes": ["Charges from +1 to −1 were calculated, in a supercell of 64 atoms whose images lie 10.8 Å apart. There, at one mean-value k-point, away from Γ, VASP relaxed nine defect structures with PBEsol, and then, with r²SCAN, the best at each charge that the defect held. A relaxation stops, often at its first step in the second functional, once it is predicted to gain under 4 meV more in the first or 8 meV in the second, and that gain is counted. One that runs out of steps may have up to 50 meV left. The size correction (after Kumagai and Oba) uses a static permittivity of 7.2.", "Each charge's spin was chosen in PBEsol, at a k-point that splits degenerate levels, so a higher one may be the true one. Only the nearest neighbours are listed, so longer bonds may be left out.", "The remaining notes are on the crystal's structure and ground state.", "r²SCAN puts Cu's and Ag's filled d levels too high, so such a compound's gap is typically 0.6 to 1.1 eV too narrow, and can close."], "structure": {"cell": {"a": 5.375}, "sites": [["Cu", "3c", 0, 0.5, 0.5], ["V", "1b", 0.5, 0.5, 0.5], ["S", "4e", 0.2632, 0.2632, 0.2632]], "relaxed_in": "r²SCAN", "starting_structure": "a measured one from the Crystallography Open Database"}, "values": {"host_band_gap_eV": 2.04, "stable_charges": [1, 0, -1], "transition_levels": [{"charges": "+1/0", "above_valence_band_eV": 0.25, "below_conduction_band_eV": 1.78}, {"charges": "0/-1", "above_valence_band_eV": 1.52, "below_conduction_band_eV": 0.52}]}, "ground_state": {"method": "r²SCAN", "program": "our DFT code", "energy_above_hull_meV_per_atom": 0, "magnetic_order": "none"}, "notes_on_the_results": {"notes": ["VASP then ran HSE06 on three of the defect's structures and on the perfect cell, with the atoms held. Those are the states that were stable in r²SCAN or might become so, and the hybrid hasn't tested any other charge. The valence-band top is the perfect cell's highest level, moved by r²SCAN's step from its k-point to the true top, and the gap of 2.0 eV is HSE06's by our DFT code.", "As the Fermi level rises through the gap, the defect's charge goes from +1 to 0, then −1. (+1/0) lies 0.25 eV above the valence-band top and 1.78 eV below the conduction-band bottom. (0/−1) lies 1.52 eV above the valence-band top and 0.52 eV below the conduction-band bottom.", "Counting from the valence-band top, the study from r²SCAN's energies, in the same gap, has (+1/0) at 0.83 eV; (0/−1) at 1.75 eV.", "At a charge of +1, it has 1 V at 1.81 Å, where S had 1 V at 2.20 Å and 3 Cu at 2.29 Å (of which 3 Cu are now 2.62 Å away), and lies 0.4 Å off the site. At a charge of 0, with one unpaired electron and 90% of the atoms' spin on one V, it has 1 V at 1.83 Å, where S had 1 V at 2.20 Å and 3 Cu at 2.29 Å (of which 3 Cu are now 2.61 to 2.71 Å away), and lies 0.3 Å off the site. At a charge of −1, with two unpaired electrons and 92% of the atoms' spin on one V, it has 1 V at 1.86 Å, where S had 1 V at 2.20 Å and 3 Cu at 2.29 Å (of which 3 Cu are now 2.63 to 2.72 Å away)."]}, "run_times": {"this_property": ["Our DFT code, r²SCAN single point (8 atoms, 54 k-points): 7 s on 4 vCPUs (AMD EPYC).", "Our DFT code, HSE06 single point with band energies (8 atoms, 5×5×5 k-mesh, bands at 4 k-points): 64 s on 16 vCPUs (AMD EPYC).", "Our DFT code, r²SCAN single point with band energies (8 atoms, 128 k-points, bands at 4 k-points): 7 s on 4 vCPUs (AMD EPYC).", "Our DFT code, r²SCAN DFPT Γ-point phonons, permittivity and Born charges with their ground state (8 atoms, 5×5×5 k-mesh, further k-points of its own for the field's response): 19 s on 16 vCPUs (AMD EPYC).", "pydefect, finite-size charge corrections, 11 runs: 2 to 3 s each on 4 vCPUs, summing to 25 s.", "Its runs, timed or not, include those on the perfect crystal, and the semilocal search for the defect's structures."]}}